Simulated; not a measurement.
{"formula": "C5H6FN3O3", "space_group": "P2_1/m", "property": "refractive index and optical absorption", "method": {"name": "r²SCAN+rVV10 by independent particles, moved to HSE06's gap, without excitons, local fields, phonons or spin–orbit coupling", "program": "dft", "known_error": "In our tests on three crystals of molecules or rare-gas atoms the refractive index was 6 to 9% too high, partly because their relaxed cells are denser than the measured ones."}, "notes": ["Local fields, which are strong in a molecule or a molecular ion, would lower the index most along its bonds, and can halve the birefringence, though they hardly changed a carbonate's.", "The onsets rest on HSE06's gap, which is too narrow in such crystals, and leave out excitons, which lower a real edge and so take back much of that error, or reverse it. In our two tests, that gap lay 0.3 and 0.4 eV above the measured edge of absorption.", "Coordinates of k are in the reciprocal axes of the conventional cell.", "The remaining notes are on the crystal's structure and ground state.", "In a crystal of molecules, the gap in r²SCAN+rVV10 was typically 35 to 45% narrower than by G₀W₀ in our tests."], "caution": "Some of these results are doubtful; see the notes after them.", "structure": {"cell": {"a": 6.788, "b": 5.876, "c": 8.326, "beta": 91.46}, "sites": [["C", "2e", 0.001, 0.25, 0.0145], ["C", "2e", 0.0101, 0.25, 0.3473], ["C", "2e", 0.1792, 0.25, 0.2657], ["C", "2e", 0.4815, 0.25, 0.7646], ["C", "2e", 0.821, 0.25, 0.2662], ["H", "2e", 0.3006, 0.25, 0.0352], ["H", "2e", 0.3242, 0.25, 0.3228], ["H", "2e", 0.3381, 0.25, 0.7008], ["H", "2e", 0.6319, 0.25, 0.5531], ["H", "2e", 0.7009, 0.25, 0.034], ["H", "2e", 0.7748, 0.25, 0.7324], ["O", "2e", 0.49, 0.25, 0.9146], ["O", "2e", 0.6594, 0.25, 0.332], ["O", "2e", 0.999, 0.25, 0.8662], ["N", "2e", 0.1732, 0.25, 0.1025], ["N", "2e", 0.6393, 0.25, 0.6757], ["N", "2e", 0.8319, 0.25, 0.1012], ["F", "2e", 0.0133, 0.25, 0.5087]], "relaxed_in": "r²SCAN+rVV10", "starting_structure": "a measured one from the Crystallography Open Database"}, "values": {"refractive_index_at_long_wavelengths": 1.69, "electronic_permittivity": 2.87, "refractive_index_at_589_nm": 1.73, "refractive_index_at_589_nm_by_polarisation": {"along b": 1.44, "at 42° from a": 1.74, "at 41° from c": 1.97}, "birefringence_at_long_wavelengths": 0.469, "birefringence_at_589_nm": 0.525, "abbe_number": 25, "onset_of_direct_absorption_at_1_per_μm_eV": 4.56, "onset_above_band_gap_eV": 0.14, "onset_of_direct_absorption_at_10_per_μm_eV": 4.58, "direct_absorption_at_589_nm_per_μm": 0, "efficiency_of_an_ideal_solar_cell_0.5_μm_thick_by_direct_absorption_percent": 0.0}, "ground_state": {"method": "r²SCAN+rVV10", "program": "dft", "energy_above_hull_meV_per_atom": 162, "magnetic_order": "none"}, "notes_on_the_results": {"notes": ["Every transition is moved up by 0.90 eV, which makes the least direct gap 4.56 eV, as in HSE06. The band gap in HSE06 is 4.42 eV, and without phonons nothing is absorbed between the two.", "The transition across r²SCAN+rVV10's least direct gap, at the zone-boundary point k = (0, 0, 0.5), is forbidden or nearly so: its Kane energy 2|p|²/m is under 0.01 eV. The first transition at that point whose mean Kane energy is 1 eV or more lies 0.34 eV higher. But absorption is strong just above that gap, so the transition across the least direct gap doesn't describe the edge.", "Some polarisation reaches 1 per μm at 4.56 eV, but from 5.26 to 5.53 eV none does, and only at 5.62 eV do they all. The first polarisation lies at 34° from a and the last along b, 90° apart. In between, the strongest absorption falls back to 0.00 per μm, at 5.27 eV.", "Up to 12 eV, the mean ε₂, smoothed by 0.1 eV, has 5 peaks, of which the lowest in energy and the most prominent are 4.5 at 4.8 eV, 2.1 at 5.9 eV, 3.7 at 7.7 eV and 1.8 at 9.1 eV.", "A weaker band lies below the main absorption, and the onset at 1 per μm may be either's.", "The remaining notes are on the crystal's structure and ground state.", "Its volume ends 6% smaller than in the measured structure from which it began. The calculation leaves out thermal and zero-point expansion."]}, "run_times": {"this_property": ["HSE06 single point with band energies (36 atoms, 18 k-points, bands at 6 k-points): 18 s on 16 vCPUs (AMD EPYC).", "r²SCAN+rVV10 single point with independent-particle optics (36 atoms, 48 k-points, 24-point k-mesh for the optics, 150 bands, k·p interpolation between the k-points): 19 s on 16 vCPUs (AMD EPYC).", "r²SCAN+rVV10 single point with independent-particle optics (36 atoms, 48 k-points, 1 k-point for the optics, 54 empty bands): 17 s on 16 vCPUs (AMD EPYC).", "Together these used 14 vCPU-minutes."]}}